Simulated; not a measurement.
{"formula": "GaAlO3", "space_group": "C2/m", "property": "point defect", "of": {"defect": "interstitial Al"}, "method": {"name": "HSE06 supercell at one k-point, with the atoms relaxed from where r²SCAN left them after a search in PBEsol, and corrected for its size, with r²SCAN's changes of energy in a larger supercell of 190 atoms", "program": "VASP 6.6.1, with our DFT code for the band gap and the permittivities, and pydefect 0.10.1 for the correction", "known_error": "This sort of defect wasn't checked systematically, but donors' levels deeper than 0.1 eV were 0.3 eV from measured ones on average, and anion vacancies' 0.5 eV; those tests had no larger supercell and no relaxation in the hybrid."}, "notes": ["Charges from +3 to +1 were calculated, in a supercell of 100 atoms whose images lie 10.3 Å apart. There, at one mean-value k-point, away from Γ, VASP relaxed 24 defect structures with PBEsol, and then, with r²SCAN, the best at each charge that the defect held. A relaxation stops, often at its first step in the second functional, once it is predicted to gain under 4 meV more in the first or 8 meV in the second, and that gain is counted. One that runs out of steps may have up to 50 meV left. The size correction (after Kumagai and Oba) uses a static permittivity of 8.4 to 11.1 by axis.", "Each charge's spin was chosen at a k-point that splits degenerate levels, and in PBEsol unless another came close there, so a higher one may be the true one. Only its likeliest places were calculated, so a lower one may have been missed. Only the nearest neighbours are listed, so longer bonds may be left out.", "The remaining notes are on the crystal's structure and ground state.", "The gap in r²SCAN is typically 20 to 30% too narrow, by our tests."], "caution": "Some of these results are doubtful; see the notes after them.", "values": {"host_band_gap_eV": 5.19, "stable_charges": null, "transition_levels": [{"charges": "+3/+1", "above_valence_band_eV": 3.81, "below_conduction_band_eV": 1.38}, {"charges": "+1/0", "above_valence_band_eV": null, "below_conduction_band_eV": null}]}, "structure": {"cell": {"a": 12.003, "b": 2.954, "c": 5.724, "beta": 104.26}, "sites": [["Ga", "4i", 0.0915, 0, 0.2969], ["Al", "4i", 0.3399, 0, 0.1816], ["O", "4i", 0.1651, 0, 0.6174], ["O", "4i", 0.1751, 0, 0.0611], ["O", "4i", 0.4988, 0, 0.2409]], "relaxed_in": "r²SCAN", "starting_structure": "an ordered model of a disordered alloy, made by putting other elements into a structure from the Materials Project or the Crystallography Open Database and relaxing it with the learned potential PET-OMat"}, "ground_state": {"method": "r²SCAN", "program": "our DFT code", "energy_above_hull_meV_per_atom": 2, "magnetic_order": "none"}, "notes_on_the_results": {"notes": ["VASP then relaxed the perfect cell and three of the defect's structures in HSE06, on the same lattice. The perfect cell's atoms moved by up to 0.01 Å, which gained 0.04 eV, and the defect's structures were given the same moves beforehand. The valence-band top is the perfect cell's highest level, moved by r²SCAN's step from its k-point to the true top. The gap of 5.19 eV is HSE06's by our DFT code on r²SCAN's structure, plus the 0.05 eV by which relaxing widened it at the cell's k-point.", "The study in r²SCAN has these doubts. No charge more negative than +1 was calculated. The defect may rearrange again to take more carriers, so which of those are stable isn't known. The hybrid started only from its structures, so a level beside a charge of 0 isn't settled here either.", "With r²SCAN, VASP also relaxed the states that are stable or nearly so in a larger supercell, of 190 atoms whose images lie 13.1 Å apart, and corrected them likewise. That changed their energies by +0.14 eV at +3, +0.05 eV at +2 and −0.03 eV at +1. HSE06 wasn't run in that cell, and its energies at those charges are given the same changes.", "As the Fermi level rises through the gap, the defect's charge seems to go from +3 to +1, then 0. (+3/+1) lies 3.81 eV above the valence-band top and 1.38 eV below the conduction-band bottom. It takes more than one electron at once (negative U), and there the charge +2 lies 0.23 eV higher. (+1/0) is shallow: no supercell had that charge, and a hydrogen-like model with a calculated band mass of 0.35 free-electron masses binds it by roughly 0.053 eV. No negative state was found to be stable in the gap.", "Counting from the valence-band top, the study from r²SCAN's energies, in HSE06's gap of 5.14 eV on r²SCAN's structure, has (+3/+1) at 3.77 eV; (+1/0) shallow, about 0.053 eV from the conduction-band bottom by a hydrogen-like model. Not all of that study's levels are settled.", "At a charge of +3, it has 6 O at 1.78 to 2.13 Å, and one Ga atom has moved 1.5 Å away from it. At a charge of +1, it has 6 O at 1.77 to 2.16 Å, and one Ga atom has moved 1.5 Å away from it.", "The defect's own relaxation in HSE06 gained 0.15 eV at +3, 0.09 eV at +2 and 0.12 eV at +1.", "The following capture's numbers are only for information, and aren't settled, since one of its two states isn't counted as stable. At a charge of +1 the defect can capture a hole from the valence-band top, which frees 3.58 eV. The atoms then move, by 2.1 amu^½ Å in mass-weighted distance, and give 1.37 eV to phonons, so the emission peaks at 2.21 eV. Of that relaxation, 0.35 eV is the correction for the cell's size, mostly for the ions' polarisation beyond it. The motion and its forces are only those within the cell. By the forces that set off that motion, the phonons' mean energy is 78 meV, and so the Huang–Rhys factor is 18. That makes the band 0.77 eV wide at half its height in the cold, and 0.81 eV at 300 K. The two states' parabolas cross 0.89 eV up, which is the classical barrier to capture without light. Any error in HSE06's gap passes into these energies. This capture is at the level (+2/+1), 3.58 eV above the valence-band top and 1.61 eV below the conduction-band bottom. That isn't among the levels above, since the state at a charge of +2 misses being stable by 0.23 eV where it comes nearest. In that state, with one unpaired electron and 39% of the atoms' spin on one Ga, it has 6 O at 1.77 to 2.15 Å, and one Ga atom has moved 1.4 Å away from it.", "No run was made at a charge of 0, so a deeper state there isn't ruled out. No run was made at a negative charge, since the search stops where PBEsol shows no level of the defect's own for more electrons, so such a state isn't ruled out. No search was made for a distortion that traps its electron on the host's atoms, and one so light is taken to stay free.", "HSE06 often makes so wide a gap too narrow, by a few tenths of an eV or, in the widest, by over 2 eV, so levels may lie further from one edge or both than is given, and one just inside the true gap may be missed."]}, "run_times": {"this_property": ["Our DFT code, r²SCAN single point (10 atoms, 96 k-points): 6 s on 4 vCPUs (AMD EPYC).", "Our DFT code, HSE06 single point with band energies (10 atoms, 80 k-points, bands at 3 k-points): 32 s on 16 vCPUs (AMD EPYC).", "Our DFT code, r²SCAN single point with band energies (10 atoms, 200 k-points, bands at 4 k-points): 9 s on 4 vCPUs (AMD EPYC).", "Our DFT code, r²SCAN DFPT Γ-point phonons, permittivity and Born charges with their ground state (10 atoms, 96 k-points, further k-points of its own for the field's response): 14 s on 16 vCPUs (AMD EPYC).", "pydefect, finite-size charge corrections, 35 runs: 2 to 4 s each on 4 vCPUs, summing to 95 s.", "Its runs, timed or not, include those on the perfect crystal, and the semilocal search for the defect's structures."]}}